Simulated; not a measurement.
{"formula": "Ba3MgGeN4", "space_group": "Pnna", "property": "large polarons", "method": {"name": "r²SCAN, by Fröhlich's model and Feynman's solution of it, from the band masses, the Born charges and the vibrations at Γ", "program": "dft", "known_error": "In our tests on six simple semiconductors and halides, the electrons' coupling lay within 20% of the value that follows from measurements in five (listed by Devreese, arXiv:cond-mat/0004497) and was half of it in CuCl (whose measured phonon we took from memory), and holes, edges of d or f bands and compounds of Pb, Bi or Po weren't tested."}, "notes": ["Masses are in electron masses, at the polar phonons' energy from each band edge, and α is the Fröhlich coupling. The model leaves out short-range forces, which can trap a carrier whatever its α.", "Here k is in the reciprocal vectors of the cell that is given.", "The remaining notes are on the crystal's structure and ground state.", "The gap in r²SCAN is typically 20 to 30% too narrow, by our tests."], "values": {"electron_frohlich_coupling": 1.5, "electron_polaron_binding_meV": 65, "electron_polaron_mass_m_e": 0.58, "hole_frohlich_coupling": null, "hole_polaron_binding_meV": null, "hole_polaron_mass_m_e": null, "mean_longitudinal_polar_phonon_meV": 43}, "structure": {"cell": {"a": 6.217, "b": 10.576, "c": 10.141}, "sites": [["Ba", "4c", 0.25, 0, 0.0904], ["Ba", "8e", 0.1147, 0.1558, 0.41], ["Mg", "4d", 0.6618, 0.25, 0.25], ["Ge", "4c", 0.25, 0, 0.7666], ["N", "8e", 0.0282, 0.0838, 0.6661], ["N", "8e", 0.1315, 0.6352, 0.6334]], "relaxed_in": "r²SCAN", "starting_structure": "a calculated one from the Materials Project"}, "ground_state": {"method": "r²SCAN", "program": "dft", "energy_above_hull_meV_per_atom": 0, "magnetic_order": "none"}, "notes_on_the_results": {"notes": ["ε∞ is 6.10 and ε₀ is 22.3, and 1/ε∞ − 1/ε₀, as a mean over directions, is 0.119. The longitudinal polar modes that screen most lie between 21 and 77 meV. One mean stands for them only roughly.", "Electrons, at Γ: the conductivity mass is 0.43, and α uses ⟨√m⟩² = 0.45. Summed over the polar modes, α is 1.50, and with a mean phonon of 43 meV the length √(ħ/2mω) is 14.1 Å. The polaron is bound by 65.3 meV, and its mass is 0.58.", "Holes, at the zone-boundary point k = (0, 0.5, 0.5): the conductivity mass is 1.7, and α uses ⟨√m⟩² = 1.8, over 2 bands. Summed over the polar modes, α is 3.04, and with a mean phonon of 42 meV the length √(ħ/2mω) is 7.1 Å. The polaron is bound by 134 meV, and its mass is 5.2. With the band's anisotropy, the coupling is taken to add to the polaron's mass as α = 4.40 would in a round band. The bands' mixing, which is left out, would make the polaron heavier. By direction and band, the masses run from about 0.67 to 35 or more, so one mass stands for them only roughly. None of these numbers for the holes counts as a value, since in r²SCAN another valley at a point near k = (0, 0.04, 0.39), or a flat stretch of the band, lies within 0.05 eV of their edge, and the model leaves that out."]}, "run_times": {"this_property": ["r²SCAN DFPT Γ-point phonons, permittivity and Born charges with their ground state (36 atoms, 24 k-points, further k-points of its own for the field's response): 2.6 min on 16 vCPUs (AMD EPYC).", "r²SCAN single point with band energies, 4 runs (36 atoms, 16 k-points): from 12 s (bands at 7 k-points) to 34 s (bands at 56 k-points) on 16 vCPUs (AMD EPYC), summing to 80 s.", "Together these used 63 vCPU-minutes."]}}